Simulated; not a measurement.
{"formula": "LiSrWF8", "space_group": "I-4", "property": "effective masses", "method": {"name": "r²SCAN+U without spin–orbit coupling or phonons, as the bare bands' conductivity masses, averaged over each edge's carriers at 300 K", "program": "The DFT code and BoltzTraP2 26.3.1"}, "notes": ["A carrier's mass is the harmonic mean over directions.", "The distance to the next band is the least at one k-point, among the states within 0.1 eV of the edge.", "A density-of-states mass is that of one band with both spins which would hold as many carriers.", "Spin–orbit coupling on its heavy atoms can change the masses markedly.", "The moments are held in their order, which a real crystal may have lost at 300 K. Another order, even of nearly the same energy, can halve or double a heavy mass.", "Values are capped at 50 mₑ. A heavier mass is only rough, and the interpolation's noise can make it far too light.", "These masses can depend strongly on the U, and with the same U two codes differed by a quarter in one of our tests. Real carriers in such a crystal may hop as small polarons, which are left out.", "Coordinates of k are in the reciprocal axes of the conventional cell.", "The remaining notes are on the crystal's structure and ground state.", "The gap in r²SCAN+U may be too narrow, but a U on Mo or W can also open a gap in a crystal that is really a metal.", "The magnetic orders were compared without spin–orbit coupling, which is strong on W, and can change which is lowest.", "r²SCAN+U can choose the wrong magnetic order, or give one to a crystal that really has none.", "A U can give moments to a compound with one d electron that really has none, as it does the metal SrVO₃, and VO₂, whose ions really pair."], "caution": "Some of these results are doubtful; see the notes after them.", "structure": {"cell": {"a": 5.095, "c": 11.152}, "sites": [["Li", "2a", 0, 0, 0], ["Sr", "2c", 0, 0.5, 0.25], ["W", "2b", 0, 0, 0.5], ["F", "8g", 0.1332, 0.1951, 0.6401], ["F", "8g", 0.1888, 0.7122, 0.0631]], "relaxed_in": "r²SCAN+U (U = 3 eV on W)", "starting_structure": "a calculated one, made by putting other elements into a structure from the Materials Project or the Crystallography Open Database and relaxing it with the learned potential PET-OMat"}, "values": {"electron_mass_mₑ": 5.7, "electron_masses_by_direction_mₑ": {"in the ab plane": 3.8, "along c": "over 50"}, "electron_density_of_states_mass_mₑ": 5.5, "effective_density_of_conduction_states_at_300_K_per_cm3": 3.3e+20, "conduction_bottom_at": "zone-boundary point k = (0.5, 0.5, 0)", "distance_to_the_next_conduction_band_of_its_spin_eV": 1.26, "distance_to_the_conduction_bottom_of_the_other_spin_eV": 0.46, "hole_mass_mₑ": 26, "hole_masses_by_direction_mₑ": {"in the ab plane": 19, "along c": "over 50"}, "hole_density_of_states_mass_mₑ": 15, "effective_density_of_valence_states_at_300_K_per_cm3": 1.4e+21, "valence_top_at": "zone-boundary point k = (0.5, 0.5, 0)", "distance_to_the_next_valence_band_of_its_spin_eV": 2.37, "distance_to_the_valence_top_of_the_other_spin_eV": 2.46}, "ground_state": {"method": "r²SCAN+U", "program": "dft", "energy_above_hull_meV_per_atom": 11, "magnetic_order": "ferromagnetic", "kind_of_order_is_decided_in_this_method": false}, "notes_on_the_results": {"notes": ["Electrons, whose edge lies at the zone-boundary point k = (0.5, 0.5, 0): 3.83 mₑ in the ab plane and 1300 along c, with a harmonic mean of 5.74. Their density-of-states mass, that of one band with both spins which would hold as many carriers as all their valleys do, is 5.53 mₑ. At the edge's own wavevector, the next band of its spin lies 1.35 eV higher. Among the states within 0.1 eV of the edge, that vertical distance falls to about 1.26 eV. The other spin's edge lies about 0.46 eV higher.", "Holes, whose edge lies at the zone-boundary point k = (0.5, 0.5, 0): 19.4 mₑ in the ab plane and 81 along c, with a harmonic mean of 26.0. Their density-of-states mass, that of one band with both spins which would hold as many carriers as all their valleys do, is 14.6 mₑ. At the edge's own wavevector, the next band of its spin lies 2.54 eV lower. Among the states within 0.1 eV of the edge, that vertical distance falls to about 2.37 eV. The other spin's edge lies about 2.46 eV lower.", "HSE06 puts the conduction bottom in the other spin, so the electrons' masses may differ from these.", "The remaining notes are on the crystal's structure and ground state.", "The magnetic order is undecided, since the lowest states are too close to rank with confidence."], "on_the_method": {"known_error": "We have no test on magnets or on bands as narrow as its electrons' and holes', whose masses depend strongly on the functional and the U, and whose real carriers often hop as small polarons."}}, "run_times": {"this_property": ["r²SCAN+U single point with band energies, 4 runs (11 atoms, 256 k-points, spin-polarised): from 11 s (bands at 90 k-points) to 37 s (bands at 320 k-points) on 16 vCPUs (AMD EPYC), summing to 85 s.", "r²SCAN+U single point with band energies (11 atoms, 256 k-points, bands at 1 k-point, spin-polarised): 35 s on 4 vCPUs (AMD EPYC).", "BoltzTraP2, band interpolation and Boltzmann transport (11 atoms, 3 bands, 137 irreducible k-points): 4 s on 4 vCPUs (Intel Xeon).", "Together these used 25 vCPU-minutes."]}}